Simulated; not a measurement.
{"formula": "NaAlI4", "space_group": "Pnma", "property": "electric field gradients and quadrupole couplings", "method": {"name": "r²SCAN+rVV10", "program": "dft", "known_error": "In our tests on 74 crystals, 83 quadrupole couplings of various elements lay typically 10% from the measured ones, and within 25% four times in five, though small ones can be far off."}, "notes": ["The gradients are for atoms at rest. Vzz is the tensor's principal value of largest size. A coupling is the size of eQVzz/h, for the isotope's tabulated quadrupole moment Q (Stone, IAEA, INDC(NDS)-0833, 2021). A site's number counts its element's sites in the structure's order.", "Spin–orbit coupling is left out, which can move the gradients at and beside I. In our tests it moved some heavy elements' by next to nothing, and Bi's in Bi₂Se₃ by over half.", "The remaining notes are on the crystal's structure and ground state.", "The gap of a halide in r²SCAN+rVV10 is typically 25 to 35% too narrow, by our tests.", "With spin–orbit coupling a gap in r²SCAN+rVV10 is usually too narrow, so it needn't be nearer the real one than the gap without."], "caution": "Some of these results are doubtful; see the notes after them.", "values": {"sites": {"Na": {"Vzz_1e21_V_per_m2": -0.35, "asymmetry": 0.89, "isotope": "23Na", "quadrupole_coupling_size_MHz": 0.884, "highest_NQR_line_MHz": 0.497}, "Al": {"Vzz_1e21_V_per_m2": 0.52, "asymmetry": 0.96, "isotope": "27Al", "quadrupole_coupling_size_MHz": 1.85, "highest_NQR_line_MHz": 0.491}, "I1": {"Vzz_1e21_V_per_m2": 44.9, "asymmetry": 0.3, "Vzz_axis": "towards a neighbouring Al", "isotope": "127I", "quadrupole_coupling_size_MHz": 748, "highest_NQR_line_MHz": 221}, "I2": {"Vzz_1e21_V_per_m2": 42.0, "asymmetry": 0.14, "Vzz_axis": "towards a neighbouring Al", "isotope": "127I", "quadrupole_coupling_size_MHz": 699, "highest_NQR_line_MHz": 209}, "I3": {"Vzz_1e21_V_per_m2": 41.2, "asymmetry": 0.44, "Vzz_axis": "towards a neighbouring Al", "isotope": "127I", "quadrupole_coupling_size_MHz": 685, "highest_NQR_line_MHz": 199}}}, "structure": {"cell": {"a": 14.714, "b": 8.063, "c": 8.014}, "sites": [["Na", "4c", 0.1523, 0.25, 0.0532], ["Al", "4c", 0.3986, 0.25, 0.3026], ["I", "4c", 0.0367, 0.25, 0.3855], ["I", "4c", 0.4483, 0.25, 0.6075], ["I", "8d", 0.2023, 0.4987, 0.7399]], "relaxed_in": "r²SCAN+rVV10", "starting_structure": "a measured one from the Crystallography Open Database"}, "ground_state": {"method": "r²SCAN+rVV10", "program": "dft", "energy_above_hull_meV_per_atom": 0, "magnetic_order": "none"}, "notes_on_the_results": {"notes": ["By Löwdin's projections, I1's p orbital along the axis of Vzz holds 1.54 electrons, and the two across it 1.89 each on average; I2's p orbital along the axis of Vzz holds 1.55 electrons, and the two across it 1.89 each on average; I3's p orbital along the axis of Vzz holds 1.56 electrons, and the two across it 1.90 each on average. These counts move charge from anions to cations, so they compare only between sites with like neighbours, and to about 0.03 electron. In our tests such counts followed large changes of a gradient, but not always those of about 10%.", "Where the asymmetry is near 1, Vzz's sign and axis say little.", "The remaining notes are on the crystal's structure and ground state.", "The ground state's band edges weren't searched for again with spin–orbit coupling, so its gap with that may be too wide."]}, "run_times": {"this_property": ["r²SCAN+rVV10 single point with electric field gradients (24 atoms, 48 k-points): 21 s on 16 vCPUs (AMD EPYC).", "r²SCAN+rVV10 single point (24 atoms, 48 k-points): 42 s on 16 vCPUs (AMD EPYC).", "Together these used 17 vCPU-minutes."]}}